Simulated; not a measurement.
{"material": "amorphous SiO₂/largely crystalline HfO₂ with an oxide layer of 50% Nd and 50% Sc, at 3.6×10¹⁴ cations/cm²", "family": "thinner and thicker dipole layers between amorphous silica and largely crystalline hafnia", "design": {"dopant": "Sc", "codopant": "Nd", "share": 50, "cations": 4}, "added_cations_1e14_per_cm2": {"Nd": 1.81, "Sc": 1.81}, "method": "Learned potentials made this structure. NEP89 quenched the two films, and PET-MAD relaxed them, and then, with every mass set to 25 u, melted the middle of the stack at 5000 K, held it at 3200 K for 4.5 ps, cooled it to 1400 K in 9 ps and then to 100 K, and relaxed it. r²SCAN in our DFT code at 500 eV (PAW, Γ point, dipole correction) then relaxed it for up to 12 steps, towards 0.12 eV/Å. Atoms tagged 0 stayed where the potentials put them, and those tagged 2 moved as one body. The undoped stacks' and crystalline oxides' values were calculated beforehand in our DFT code, with the same PAW files. A threshold shift is the vacuum step of a blank, which is the same stack with a layer of HfO₂, less this stack's. The learned potential is poor for open 4f shells, so it melted La in place of Nd, and only the DFT relaxation tells the two apart. There Nd is trivalent, with its 4f electrons held in the core, so their levels are left out of the gap. The blank's layer has as many cations as this one. What HSE06 adds to the blank is taken from a blank with eight. No cell was tested for whether bonds still join the silica to the hafnia.", "check_against_measurements": "At this dose the method failed its check. With La, Al and Y, mean shifts from the blank were 0.165 V off, where predicting no shift gives 0.166, though the three came out in the measured order. From the stack with no layer, which wasn't the check's zero, they were 0.05 V off. The measured values were interpolated or scaled from other doses, and the other elements and quantities are unchecked at this one. No measured shift was compared for Nd. Measured with Sc alone, in other stacks: −0.05 V for a whole film of its oxide, with fixed charge taken out (Adachi et al., ECS Transactions 11(4), 157, 2007).", "limits": "There is no silicon channel, gate metal or fixed charge, and the layer was put at the interface by hand. The potentials have no explicit long-range electrostatics. PET-MAD's energies favour large dipoles more than r²SCAN's do, so it probably exaggerates differences between layers. The slab's free faces can set its gap. The melt's height is fixed by an assumed volume for each oxide, which the added thickness mostly repeats.", "note": "This is one small glass. Its step scatters from glass to glass by 0.6 to 1.2 V, depending on the layer, so only the mean of many is a prediction. A state's shares are as our DFT code divides it among the atoms, and another division would give other shares.", "caution": "Some of these results are doubtful; see the notes after them.", "zero_of_the_shifts": "The blank only adds HfO₂ to HfO₂, which should shift nothing, yet its vacuum step lies 0.21 ± 0.05 V from that of the stack with no layer, for an unknown cause. So the zero of these shifts is unsure by about that much, and those from the blank were mostly more negative than the measured ones.", "threshold_shift_of_all_cells_V": {"mean": -0.239, "standard_error": 0.07, "cells": 127, "mean_from_the_stack_with_no_layer": -0.028}, "r2SCAN": {"vacuum_step_hafnia_less_silica_eV": -0.83, "slab_gap_eV": 4.233, "highest_filled_state_shares": {"O": 0.96, "Si": 0.0, "Hf": 0.04, "Sc": 0.0, "Nd": 0.0}, "lowest_empty_state_shares": {"O": 0.4, "Si": 0.0, "Hf": 0.6, "Sc": 0.0, "Nd": 0.0}, "threshold_shift_V": -0.441, "largest_force_left_eV_per_angstrom": 0.107, "dopants": {"Nd": {"effective_coordination_number": 4.99, "oxygen_bond_angstrom": 2.342, "share_of_its_oxygens_on_Si": 0.5, "share_of_its_oxygens_on_Hf": 0.6}, "Sc": {"effective_coordination_number": 5.17, "oxygen_bond_angstrom": 2.061, "share_of_its_oxygens_on_Si": 0.73, "share_of_its_oxygens_on_Hf": 0.36}}, "Si_O_Si_bridges": 39, "oxygens_on_one_Si": 18, "O_O_bonds": 0}, "structure_from_the_learned_potentials": {"cell_angstrom": [10.5, 10.5, 28.0], "elements": "O Si O O O Si Si Si Si O O Si O O O O Si O O O O O O Si O Si O O O O O Si O O O O Si O O Si O O Si O Si Si O O O Si Si Si Si O Si Si O Si O O O Si Si O O O O O O O O O O Hf O O O Hf Hf Hf O O O Hf O O O O Hf Hf Hf Hf O Hf Hf O O O O O Hf Hf O O O Hf Hf Hf O O O O O O O Hf O O O O O O O Hf O O Hf Hf Hf O O Hf O O O O Hf O O O O O O Hf Sc O O O O O Sc O Nd Nd", "tags": "1001110111111100000110001101011101111010101110000101000111010000011100012222111221212111111121221122212122212222111211122112121221112211221122121111111111", "positions_angstrom": [[5.192, 9.038, 12.411], [4.524, 10.298, 6.009], [1.972, 4.996, 6.555], [3.643, 0.225, 10.067], [9.979, 4.121, 11.568], [4.643, 1.38, 10.745], [3.104, 3.962, 7.125], [0.174, 5.482, 15.991], [6.006, 9.355, 11.042], [1.107, 8.43, 10.457], [1.454, 5.778, 12.289], [1.23, 9.65, 11.54], [4.417, 1.898, 12.306], [7.503, 3.592, 10.933], [4.598, 0.019, 7.647], [3.506, 0.895, 5.346], [0.924, 6.164, 7.02], [7.426, 4.479, 6.402], [9.435, 8.549, 8.719], [6.082, 0.558, 14.209], [10.227, 9.781, 12.414], [1.912, 10.171, 6.95], [0.801, 6.593, 8.589], [9.848, 1.529, 6.353], [1.655, 8.669, 15.056], [7.96, 6.972, 11.274], [3.828, 8.836, 5.785], [9.061, 1.696, 12.03], [4.62, 3.964, 6.458], [4.191, 5.227, 11.004], [2.059, 3.662, 10.846], [10.465, 7.598, 9.592], [3.237, 8.404, 8.303], [6.045, 0.508, 10.851], [7.419, 4.244, 16.31], [3.531, 8.238, 17.142], [4.392, 2.891, 13.712], [7.57, 10.186, 7.602], [1.1, 3.312, 13.37], [2.565, 8.672, 6.829], [0.828, 0.567, 10.778], [9.697, 3.078, 6.76], [8.686, 3.276, 12.029], [7.428, 8.566, 11.272], [3.142, 8.349, 15.525], [2.15, 1.126, 6.228], [9.974, 0.565, 7.666], [9.91, 5.659, 6.636], [6.497, 2.114, 6.989], [3.485, 4.088, 10.132], [7.138, 0.727, 6.418], [9.762, 0.506, 11.275], [8.919, 4.444, 7.108], [8.658, 4.427, 8.726], [4.135, 9.626, 8.932], [7.311, 4.578, 9.635], [5.309, 8.79, 9.697], [1.056, 4.245, 12.027], [6.092, 4.233, 8.604], [2.493, 9.547, 12.482], [2.488, 2.455, 7.124], [8.942, 10.105, 8.484], [6.124, 3.7, 7.061], [1.508, 7.546, 6.346], [8.492, 1.073, 5.574], [7.119, 6.086, 10.206], [8.817, 0.162, 10.01], [9.498, 6.958, 10.729], [3.309, 4.565, 8.59], [6.03, 0.002, 5.473], [0.724, 1.404, 5.496], [4.408, 2.718, 9.929], [3.483, 2.58, 20.837], [5.233, 3.697, 21.118], [10.486, 5.107, 20.636], [5.226, 5.068, 22.587], [1.813, 3.548, 19.021], [5.648, 7.494, 17.066], [6.811, 4.722, 18.177], [6.986, 1.114, 22.227], [6.983, 10.357, 20.646], [7.714, 6.468, 12.791], [1.732, 10.317, 22.599], [7.305, 1.83, 15.077], [6.98, 7.831, 20.828], [5.363, 8.918, 18.881], [1.684, 9.074, 19.07], [2.23, 0.906, 18.166], [1.67, 2.746, 15.137], [3.475, 9.81, 18.535], [8.895, 8.008, 17.224], [10.405, 3.611, 18.388], [3.471, 5.108, 20.636], [6.795, 10.488, 18.352], [8.736, 3.695, 21.121], [8.73, 5.07, 22.588], [8.552, 3.974, 18.98], [4.829, 0.884, 18.341], [8.738, 10.318, 22.598], [5.233, 10.318, 22.601], [5.23, 8.948, 21.128], [3.545, 2.58, 18.392], [3.48, 10.356, 20.644], [10.357, 9.497, 16.942], [10.485, 2.58, 20.838], [3.476, 6.359, 22.221], [1.733, 3.698, 21.124], [0.277, 0.023, 18.562], [10.485, 10.358, 20.64], [10.479, 7.832, 20.831], [5.237, 2.26, 22.647], [1.725, 7.511, 22.651], [7.309, 6.726, 18.014], [10.115, 6.326, 17.273], [7.184, 1.361, 17.006], [3.484, 1.111, 22.227], [5.019, 5.629, 17.254], [5.81, 3.174, 14.396], [8.186, 3.481, 13.57], [1.736, 2.26, 22.655], [5.231, 7.508, 22.649], [5.258, 3.58, 18.944], [3.404, 1.802, 14.464], [6.978, 6.361, 22.217], [0.167, 3.836, 16.412], [6.976, 5.106, 20.632], [10.439, 9.83, 14.926], [8.731, 8.948, 21.124], [10.485, 1.109, 22.228], [3.146, 3.326, 16.604], [9.094, 8.264, 15.231], [7.712, 5.282, 14.568], [6.987, 2.582, 20.834], [8.726, 7.51, 22.648], [7.023, 9.102, 16.832], [3.657, 4.339, 13.832], [1.729, 8.948, 21.125], [3.478, 7.831, 20.837], [6.593, 6.878, 15.326], [8.678, 0.386, 14.65], [1.73, 5.068, 22.598], [8.734, 2.261, 22.654], [3.823, 7.008, 14.877], [10.479, 6.362, 22.221], [3.65, 5.169, 15.762], [9.596, 5.619, 14.807], [10.003, 1.764, 18.205], [4.237, 9.482, 15.144], [0.849, 1.047, 15.325], [1.728, 5.597, 15.641], [4.118, 0.025, 13.54], [8.721, 9.396, 18.873], [7.13, 8.96, 14.169], [3.404, 6.702, 12.452]]}, "structure_after_r2SCAN": {"cell_angstrom": [10.5, 10.5, 28.0], "elements": "O Si O O O Si Si Si Si O O Si O O O O Si O O O O O O Si O Si O O O O O Si O O O O Si O O Si O O Si O Si Si O O O Si Si Si Si O Si Si O Si O O O Si Si O O O O O O O O O O Hf O O O Hf Hf Hf O O O Hf O O O O Hf Hf Hf Hf O Hf Hf O O O O O Hf Hf O O O Hf Hf Hf O O O O O O O Hf O O O O O O O Hf O O Hf Hf Hf O O Hf O O O O Hf O O O O O O Hf Sc O O O O O Sc O Nd Nd", "tags": "1001110111111100000110001101011101111010101110000101000111010000011100012222111221212111111121221122212122212222111211122112121221112211221122121111111111", "positions_angstrom": [[5.152, 8.938, 12.318], [4.524, 10.298, 6.009], [1.972, 4.996, 6.555], [3.607, 0.184, 10.06], [9.907, 4.082, 11.449], [4.619, 1.34, 10.703], [3.104, 3.962, 7.125], [-0.037, 5.301, 15.813], [6.006, 9.328, 10.999], [1.102, 8.377, 10.405], [1.371, 5.712, 12.178], [1.211, 9.582, 11.483], [4.316, 1.81, 12.234], [7.451, 3.53, 10.867], [4.598, 0.019, 7.647], [3.506, 0.895, 5.346], [0.924, 6.164, 7.02], [7.426, 4.479, 6.402], [9.435, 8.549, 8.719], [5.889, 0.438, 14.14], [10.2, 9.693, 12.337], [1.912, 10.171, 6.95], [0.801, 6.593, 8.589], [9.848, 1.529, 6.353], [1.484, 8.543, 14.831], [7.928, 6.964, 11.237], [3.828, 8.836, 5.785], [9.094, 1.655, 12.003], [4.62, 3.964, 6.458], [4.184, 5.138, 11.006], [2.021, 3.594, 10.758], [10.435, 7.568, 9.581], [3.237, 8.404, 8.303], [6.024, 0.48, 10.825], [7.284, 4.049, 16.143], [3.258, 7.929, 16.919], [4.244, 2.769, 13.628], [7.57, 10.186, 7.602], [0.981, 3.193, 13.21], [2.565, 8.672, 6.829], [0.828, 0.512, 10.75], [9.697, 3.078, 6.76], [8.644, 3.211, 11.945], [7.435, 8.566, 11.231], [2.945, 8.134, 15.306], [2.15, 1.126, 6.228], [9.974, 0.565, 7.666], [9.91, 5.659, 6.636], [6.497, 2.114, 6.989], [3.474, 4.03, 10.11], [7.138, 0.727, 6.418], [9.764, 0.458, 11.246], [8.919, 4.444, 7.108], [8.658, 4.427, 8.726], [4.135, 9.626, 8.932], [7.304, 4.57, 9.618], [5.334, 8.784, 9.636], [0.989, 4.184, 11.912], [6.092, 4.233, 8.604], [2.486, 9.398, 12.386], [2.488, 2.455, 7.124], [8.942, 10.105, 8.484], [6.124, 3.7, 7.061], [1.508, 7.546, 6.346], [8.492, 1.073, 5.574], [7.105, 6.085, 10.152], [8.796, 0.166, 9.992], [9.474, 6.938, 10.722], [3.309, 4.565, 8.59], [6.03, 0.002, 5.473], [0.724, 1.404, 5.496], [4.399, 2.669, 9.87], [3.204, 2.265, 20.573], [4.954, 3.382, 20.854], [10.208, 4.792, 20.372], [4.948, 4.753, 22.323], [1.539, 3.251, 18.773], [5.418, 7.274, 16.91], [6.571, 4.493, 17.992], [6.707, 0.799, 21.964], [6.705, 10.042, 20.382], [7.589, 6.443, 12.72], [1.453, 10.002, 22.336], [7.156, 1.684, 14.95], [6.702, 7.516, 20.565], [5.092, 8.649, 18.64], [1.411, 8.82, 18.813], [1.981, 0.642, 17.889], [1.468, 2.529, 14.957], [3.195, 9.543, 18.274], [8.66, 7.777, 17.019], [10.146, 3.429, 18.136], [3.193, 4.793, 20.373], [6.526, 10.254, 18.136], [8.458, 3.38, 20.857], [8.451, 4.755, 22.324], [8.279, 3.657, 18.752], [4.572, 0.613, 18.101], [8.46, 10.003, 22.334], [4.955, 10.003, 22.337], [4.952, 8.633, 20.864], [3.29, 2.32, 18.155], [3.201, 10.041, 20.38], [10.122, 9.267, 16.729], [10.207, 2.266, 20.575], [3.198, 6.044, 21.958], [1.455, 3.383, 20.861], [0.027, -0.189, 18.325], [10.206, 10.043, 20.376], [10.201, 7.517, 20.568], [4.958, 1.946, 22.384], [1.447, 7.196, 22.388], [7.076, 6.498, 17.832], [9.829, 6.052, 17.124], [6.987, 1.16, 16.857], [3.206, 0.796, 21.964], [4.804, 5.406, 17.055], [5.667, 3.06, 14.299], [8.049, 3.372, 13.446], [1.457, 1.945, 22.391], [4.952, 7.193, 22.386], [5.001, 3.31, 18.69], [3.26, 1.643, 14.345], [6.7, 6.046, 21.953], [-0.01, 3.644, 16.162], [6.697, 4.792, 20.368], [10.214, 9.61, 14.721], [8.453, 8.634, 20.86], [10.207, 0.794, 21.964], [2.906, 3.152, 16.41], [8.872, 8.042, 15.038], [7.517, 5.137, 14.43], [6.709, 2.266, 20.57], [8.448, 7.195, 22.385], [6.786, 8.885, 16.618], [3.475, 4.184, 13.719], [1.45, 8.634, 20.861], [3.2, 7.516, 20.574], [6.354, 6.701, 15.156], [8.462, 0.183, 14.482], [1.451, 4.754, 22.335], [8.456, 1.946, 22.391], [3.596, 6.821, 14.587], [10.201, 6.047, 21.958], [3.401, 5.019, 15.601], [9.416, 5.456, 14.612], [9.819, 1.566, 17.888], [4.118, 9.237, 15.03], [0.628, 0.843, 15.057], [1.512, 5.545, 15.563], [4.013, -0.095, 13.488], [8.465, 9.14, 18.644], [6.883, 8.798, 14.126], [3.284, 6.697, 12.28]]}, "notes_on_the_results": {"known_limit": "Where our DFT code holds a lanthanide's 4f shell in the core, it uses pslibrary's PAW files with an added f projector. That projector was set by agreement with VASP, so a repeat in VASP isn't wholly independent. "}, "run_times": ["melt and quench of 2 cells with the learned potential PET-MAD, 64 runs (154 atoms): 2,997 to 4,966 s each on 4 vCPUs (AMD EPYC, Intel Xeon).", "r²SCAN relaxation in our DFT code, 128 runs (154 atoms): 98 to 805 s each on 16 vCPUs (AMD EPYC, Intel Xeon).", "HSE06 single point in our DFT code, 4 runs (154 atoms): 372 to 585 s each on 16 vCPUs (AMD EPYC)."]}